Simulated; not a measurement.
{"material": "ZrO2 with Y on 3.12% of the cation sites and Nb on 3.12% of the cation sites, stress-free", "series": ["Fluorite oxides with 1 Y on cation sites and 1 Nb on cation sites, in a cell of 32 formula units, stress-free: the host changes", "ZrO2 with 1 X on cation sites and 1 Nb on cation sites, in a cell of 32 formula units, stress-free: the element X changes", "ZrO2 with 1 Y on cation sites and 1 X on cation sites, in a cell of 32 formula units, stress-free: the element X changes", "ZrO2 with n Y on cation sites and n Nb on cation sites, in a cell of 32 formula units, stress-free: the number n changes"], "method": "Plane-wave PAW DFT in our DFT code, with static nuclei, in a neutral periodic cell of 32 formula units, Zr30YNbO64. Structures were searched with the learned potential PET-MAD, which also proposed the steps, and relaxed on r²SCAN+rVV10's forces at the k-point (¼, ¼, ¼). Values in r²SCAN, PBEsol and LDA are each relaxed again in that functional, on its own lattice, and HSE06's are single points on the r²SCAN+rVV10 structures. Energies, gaps and charges are taken on four k-points that include Γ, after a search for lower electronic states, which also tries spin in the main method, and in the others if the gap is narrow. A gap is between the last filled and the first empty level there, a defect's included. The smooth cutoff is centred at 570 eV, or 510 eV in HSE06. The cell's edges are free and its angles held, but for the monoclinic phase's own. The polar phase's long axis is a, its polar and spacer layers alternate along b, and its polar axis is c. Space groups are those of the pure oxides. Each phase was tested for a plateau by relaxing its atoms further, towards 0.001 eV/Å, and then its cell if they moved, and any fall of over 0.5 meV per formula unit was kept. The cations are in one fixed quasi-random arrangement. Coordinations are Hoppe's effective ones, with their weighted bond lengths. The search for the tetragonal phase leans against forms in which Hf and Zr lose their eighth bond, and of two searches for a sevenfold phase, one that keeps it whole is preferred to one that half collapses. Two cells' levels are lined up by the mean electrostatic potential at their O atoms. There is no vibrational, surface or interface energy.", "known_errors": ["The checks against measurements give mean differences, for r²SCAN+rVV10 unless another method is named. Our marks were set beforehand. A value's is in brackets, and changes between compositions or stresses have to be within 50% of their size, with 80% going the right way.", "The polar phase's lattice constants, against measured ones of HfO2 with Ce, Y or Zr and of ZrO2: 0.6% off on 16 values (mark 1%). This met our marks.", "The HSE06 gap, against a film of Hf0.5Zr0.5O2: 6% too high on 1 value (mark 10%). This met our marks.", "The tetragonal phase's energy over the monoclinic's at 0 K, against the heats of that change in hot HfO2 and ZrO2: 28% too high on 2 values (mark 30%); the change is 98% off. This missed our marks.", "Whether the dopants with which one lab found a high remanent polarisation (Y, La, Sr, Ba, Nd, Sm and Er) favour polar over monoclinic HfO2, at 6.25%, more than those with a low one (Al, Ga, In, Mg, Co and Ni): 42 of 42 pairs go the right way. This met our marks. The order within either group wasn't tested.", "Which way HfO2's phases move with more Y, Sr, Ba, Mg or Ce, against experiment: 5 of 6 go the right way. This met our marks. The wrong one is Mg's.", "Other dopants weren't checked, nor the effects of vacancies or strain.", "VASP's r²SCAN+rVV10 differs by 6% on 23 energies (of 36 meV per formula unit on average).", "In undoped crystals, on 33 energies (of 47 meV per formula unit on average), the differences from the RPA are 6% for r²SCAN+rVV10, 33% for r²SCAN, 13% for PBEsol, 35% for LDA and 50% for HSE06.", "A doped cell's stress-free phases are searched twice, the second time harder. So a lower form may remain.", "Another quasi-random arrangement of the dopants changed 84 energies between phases by 24% on average, and 28 meV per formula unit at most."], "energy_over_the_polar_phase_meV_per_formula_unit": {"monoclinic (P2₁/c)": {"r²SCAN+rVV10": -31.3, "r²SCAN": -46.9, "PBEsol": -49.7, "LDA": -36.9, "HSE06": -58.1, "methods_agree_on_the_sign": "yes"}, "antipolar orthorhombic (Pbca)": {"r²SCAN+rVV10": -14.0, "r²SCAN": -9.8, "PBEsol": -11.4, "LDA": -13.7, "HSE06": -7.1, "methods_agree_on_the_sign": "yes"}, "tetragonal (P4₂/nmc)": {"r²SCAN+rVV10": 20.0, "r²SCAN": 23.3, "PBEsol": 20.2, "LDA": 5.1, "HSE06": 24.5, "methods_agree_on_the_sign": "yes"}}, "lowest_of_these": {"r²SCAN+rVV10": "monoclinic", "r²SCAN": "monoclinic", "PBEsol": "monoclinic", "LDA": "monoclinic", "HSE06": "monoclinic"}, "r²SCAN+rVV10_over_the_polar_phase_in_two_other_quasi_random_arrangements_searched_once_meV_per_formula_unit": [{"monoclinic": -32.0, "antipolar": -14.1, "tetragonal": 15.1}, {"monoclinic": -32.9, "antipolar": -13.0, "tetragonal": 19.5}], "changes": {"from": "ZrO2, stress-free", "the monoclinic (P2₁/c) phase's energy over the polar phase's, in meV per formula unit": {"r²SCAN+rVV10": 2.9, "r²SCAN": 3.5, "PBEsol": 3.0, "LDA": 2.6, "HSE06": 4.6, "methods_agree_on_the_sign": "yes"}, "the antipolar orthorhombic (Pbca) phase's energy over the polar phase's, in meV per formula unit": {"r²SCAN+rVV10": -0.2, "r²SCAN": 0.2, "PBEsol": -0.2, "LDA": -0.5, "HSE06": 0.3, "methods_agree_on_the_sign": "too close to tell"}, "the tetragonal (P4₂/nmc) phase's energy over the polar phase's, in meV per formula unit": {"r²SCAN+rVV10": -6.8, "r²SCAN": -7.1, "PBEsol": -5.8, "LDA": -5.0, "HSE06": -7.2, "methods_agree_on_the_sign": "yes"}, "the polar phase's gap, in eV": {"r²SCAN+rVV10": -0.83, "r²SCAN": -0.82, "PBEsol": -0.72, "LDA": -0.74, "HSE06": -0.86, "methods_agree_on_the_sign": "yes"}, "the polar phase's last filled and first empty levels, in eV": {"HSE06": [0.02, -0.83]}}, "phases": {"polar orthorhombic (Pca2₁)": {"search": "PET-MAD relaxed 51 starts, of which 51 kept this phase, and r²SCAN+rVV10 refined 2.", "r²SCAN+rVV10": {"a_b_c_A": [5.274, 5.065, 5.087], "volume_per_cation_site_A3": 33.98, "by_element": {"Y": {"coordination": 6.8, "bond_A": 2.262, "bader_charge_e": 2.25}, "Zr": {"coordination": 6.7, "bond_A": 2.146, "bader_charge_e": 2.69}, "Nb": {"coordination": 6.4, "bond_A": 2.043, "bader_charge_e": 2.88}, "O": {"coordination": 3.4, "bond_A": 2.143, "bader_charge_e": -1.34}}, "mean_anion_shifts_from_fluorite_A": {"tetragonal_along_a": 0.358, "polar_along_c": 0.286, "antipolar_along_c": 0.28}, "rms_shift_from_the_pure_phase_A": 0.05}, "r²SCAN": {"a_b_c_A": [5.291, 5.076, 5.102]}, "PBEsol": {"a_b_c_A": [5.26, 5.054, 5.075]}, "LDA": {"a_b_c_A": [5.216, 5.02, 5.035]}, "gap_eV": {"r²SCAN+rVV10": 3.57, "r²SCAN": 3.58, "PBEsol": 3.15, "LDA": 3.16, "HSE06": 4.66}}, "monoclinic (P2₁/c)": {"search": "PET-MAD relaxed 51 starts, of which 51 kept this phase, and r²SCAN+rVV10 refined 2.", "r²SCAN+rVV10": {"a_b_c_A": [5.288, 5.13, 5.236], "angles_deg": [90.0, 90.0, 99.1], "volume_per_cation_site_A3": 35.06, "by_element": {"Y": {"coordination": 6.8, "bond_A": 2.254, "bader_charge_e": 2.24}, "Zr": {"coordination": 6.7, "bond_A": 2.142, "bader_charge_e": 2.68}, "Nb": {"coordination": 6.4, "bond_A": 2.044, "bader_charge_e": 2.88}, "O": {"coordination": 3.4, "bond_A": 2.141, "bader_charge_e": -1.34}}}, "r²SCAN": {"a_b_c_A": [5.333, 5.156, 5.228], "angles_deg": [90.0, 90.0, 99.4]}, "PBEsol": {"a_b_c_A": [5.297, 5.131, 5.213], "angles_deg": [90.0, 90.0, 99.6]}, "LDA": {"a_b_c_A": [5.238, 5.088, 5.185], "angles_deg": [90.0, 90.0, 99.5]}, "gap_eV": {"r²SCAN+rVV10": 3.53, "r²SCAN": 3.47, "PBEsol": 3.07, "LDA": 3.12, "HSE06": 4.6}, "last_filled_and_first_empty_levels'_shifts_from_the_polar_phase_eV": {"HSE06": [-0.01, -0.08]}}, "antipolar orthorhombic (Pbca)": {"search": "PET-MAD relaxed 51 starts, of which 51 kept this phase, and r²SCAN+rVV10 refined 2.", "r²SCAN+rVV10": {"a_b_c_A": [5.262, 5.036, 5.087], "volume_per_cation_site_A3": 33.7, "by_element": {"Y": {"coordination": 6.9, "bond_A": 2.266, "bader_charge_e": 2.25}, "Zr": {"coordination": 6.8, "bond_A": 2.149, "bader_charge_e": 2.69}, "Nb": {"coordination": 6.6, "bond_A": 2.051, "bader_charge_e": 2.88}, "O": {"coordination": 3.4, "bond_A": 2.145, "bader_charge_e": -1.34}}}, "r²SCAN": {"a_b_c_A": [5.271, 5.049, 5.102]}, "PBEsol": {"a_b_c_A": [5.25, 5.025, 5.075]}, "LDA": {"a_b_c_A": [5.212, 4.99, 5.034]}, "gap_eV": {"r²SCAN+rVV10": 3.65, "r²SCAN": 3.63, "PBEsol": 3.21, "LDA": 3.24, "HSE06": 4.74}, "last_filled_and_first_empty_levels'_shifts_from_the_polar_phase_eV": {"HSE06": [-0.13, -0.05]}}, "tetragonal (P4₂/nmc)": {"search": "PET-MAD relaxed 51 starts, of which 51 kept this phase, and r²SCAN+rVV10 refined 2.", "r²SCAN+rVV10": {"a_b_c_A": [5.206, 5.089, 5.085], "volume_per_cation_site_A3": 33.68, "by_element": {"Y": {"coordination": 7.7, "bond_A": 2.298, "bader_charge_e": 2.26}, "Zr": {"coordination": 6.7, "bond_A": 2.155, "bader_charge_e": 2.7}, "Nb": {"coordination": 4.2, "bond_A": 1.919, "bader_charge_e": 2.84}, "O": {"coordination": 3.3, "bond_A": 2.149, "bader_charge_e": -1.34}}, "rms_shift_from_the_pure_phase_A": 0.08, "share_of_Hf_and_Zr_with_eight_bonds_of_those_that_vacancies_allow": 1}, "r²SCAN": {"a_b_c_A": [5.233, 5.1, 5.096]}, "PBEsol": {"a_b_c_A": [5.183, 5.077, 5.072]}, "LDA": {"a_b_c_A": [5.112, 5.041, 5.035]}, "gap_eV": {"r²SCAN+rVV10": 3.89, "r²SCAN": 3.89, "PBEsol": 3.46, "LDA": 3.42, "HSE06": 4.98}, "last_filled_and_first_empty_levels'_shifts_from_the_polar_phase_eV": {"HSE06": [-0.19, 0.13]}}, "non-polar orthorhombic (Pbcn)": {"search": "PET-MAD relaxed 51 starts, of which 51 kept this phase, and r²SCAN+rVV10 refined 2.", "not_found": "In r²SCAN+rVV10 it relaxed to a structure nearer to the tetragonal phase. It ended 0.08 Å rms from the pure tetragonal phase, with 0 atoms over 0.7 Å from its sites, and 4% of the way to the monoclinic phase. That end lies at +20.0 meV per formula unit from the polar phase."}}, "r²SCAN+rVV10_structure_of_the_polar_phase": {"cell_A": [[10.549, 0.0, 0.0], [0.0, 10.129, 0.0], [0.0, 0.0, 10.175]], "fractional_positions": {"Y": "0.0125 0.0072 0.0012", "Zr": "0.0161 0.0085 0.5001; 0.9841 0.2422 0.2512; 0.9860 0.2406 0.7503; 0.0149 0.5081 0.0003; 0.0152 0.5092 0.4998; 0.9835 0.7430 0.2521; 0.9837 0.7409 0.7503; 0.2346 0.0101 0.2508; 0.2348 0.0077 0.7490; 0.2633 0.2396 0.9960; 0.2653 0.2417 0.5003; 0.2347 0.5081 0.7509; 0.2675 0.7428 0.9981; 0.2649 0.7417 0.5006; 0.5149 0.0088 0.0008; 0.5155 0.0069 0.5000; 0.4871 0.2419 0.2524; 0.4849 0.2404 0.7503; 0.5156 0.5081 0.9993; 0.5156 0.5067 0.5006; 0.4843 0.7423 0.2484; 0.4857 0.7409 0.7490; 0.7353 0.0102 0.2492; 0.7349 0.0087 0.7508; 0.7649 0.2423 0.0009; 0.7664 0.2416 0.5016; 0.7340 0.5104 0.2501; 0.7348 0.5076 0.7491; 0.7666 0.7405 0.9973; 0.7644 0.7421 0.5006", "Nb": "0.2337 0.5093 0.2486", "O": "0.1367 0.1515 0.1302; 0.1162 0.1450 0.3768; 0.1343 0.1429 0.6237; 0.1237 0.1506 0.8709; 0.0699 0.4167 0.1885; 0.1876 0.4128 0.4220; 0.0685 0.4083 0.6769; 0.1840 0.4114 0.9324; 0.1413 0.6393 0.1296; 0.1166 0.6425 0.3743; 0.1353 0.6425 0.6253; 0.1158 0.6425 0.8769; 0.0718 0.9070 0.1921; 0.1864 0.9115 0.4346; 0.0662 0.9094 0.6806; 0.1896 0.9056 0.9244; 0.3836 0.1139 0.1263; 0.3663 0.1066 0.3764; 0.3846 0.1066 0.6251; 0.3677 0.1038 0.8756; 0.3132 0.3541 0.1867; 0.4349 0.3386 0.4326; 0.3162 0.3401 0.6805; 0.4318 0.3403 0.9314; 0.3817 0.6027 0.1278; 0.3593 0.6021 0.3706; 0.3847 0.6053 0.6235; 0.3673 0.6059 0.8748; 0.3198 0.8433 0.1773; 0.4342 0.8371 0.4297; 0.3184 0.8391 0.6793; 0.4377 0.8375 0.9315; 0.6327 0.1455 0.1263; 0.6159 0.1441 0.3759; 0.6347 0.1433 0.6257; 0.6139 0.1437 0.8764; 0.5658 0.4093 0.1800; 0.6841 0.4092 0.4300; 0.5665 0.4086 0.6798; 0.6820 0.4092 0.9299; 0.6328 0.6443 0.1256; 0.6128 0.6430 0.3759; 0.6342 0.6428 0.6253; 0.6172 0.6435 0.8748; 0.5666 0.9112 0.1818; 0.6838 0.9100 0.4301; 0.5662 0.9095 0.6795; 0.6838 0.9114 0.9315; 0.8779 0.1132 0.1314; 0.8667 0.1069 0.3775; 0.8853 0.1057 0.6258; 0.8607 0.1130 0.8721; 0.8195 0.3470 0.1796; 0.9352 0.3406 0.4317; 0.8178 0.3406 0.6801; 0.9367 0.3390 0.9334; 0.8856 0.6090 0.1251; 0.8644 0.6066 0.3757; 0.8843 0.6057 0.6245; 0.8661 0.5980 0.8749; 0.8186 0.8435 0.1776; 0.9339 0.8388 0.4318; 0.8151 0.8398 0.6791; 0.9289 0.8290 0.9240"}}, "run_times": ["one phase's search with PET-MAD, and its r²SCAN+rVV10 relaxations in our DFT code, 3 runs (96 atoms): 180 to 312 s each on 4 vCPUs (AMD EPYC).", "one phase's search with PET-MAD, and its r²SCAN+rVV10 relaxations in our DFT code, 17 runs (96 atoms): 126 to 387 s each on 8 vCPUs (AMD EPYC).", "tighter r²SCAN+rVV10 relaxations of the phases in our DFT code, 12 runs (96 atoms): 46 to 425 s each on 8 vCPUs (AMD EPYC, Intel Xeon).", "r²SCAN+rVV10 single points in our DFT code, with a search for lower electronic states and Bader charges (96 atoms): 720 s on 16 vCPUs (AMD EPYC).", "the phases, bands and saddle relaxed again in r²SCAN, in our DFT code, with steps from PET-MAD (96 atoms): 1,952 s on 8 vCPUs (AMD EPYC).", "tighter r²SCAN relaxations of the phases in our DFT code (96 atoms): 501 s on 8 vCPUs (Intel Xeon).", "r²SCAN single points in our DFT code, with a search for lower electronic states (96 atoms): 390 s on 16 vCPUs (AMD EPYC).", "the phases, bands and saddle relaxed again in PBEsol, in our DFT code, with steps from PET-MAD (96 atoms): 1,178 s on 8 vCPUs (AMD EPYC).", "tighter PBEsol relaxations of the phases in our DFT code (96 atoms): 109 s on 8 vCPUs (AMD EPYC).", "PBEsol single points in our DFT code, with a search for lower electronic states (96 atoms): 104 s on 16 vCPUs (AMD EPYC).", "the phases, bands and saddle relaxed again in LDA, in our DFT code, with steps from PET-MAD (96 atoms): 2,616 s on 8 vCPUs (AMD EPYC).", "tighter LDA relaxations of the phases in our DFT code (96 atoms): 125 s on 8 vCPUs (AMD EPYC).", "LDA single points in our DFT code, with a search for lower electronic states (96 atoms): 82 s on 16 vCPUs (AMD EPYC).", "HSE06 single points in our DFT code, with a search for lower electronic states (96 atoms): 61 s on one H200.", "r²SCAN+rVV10 single points in our DFT code, with a search for lower electronic states, 3 runs (96 atoms): 109 to 157 s each on 16 vCPUs (AMD EPYC, Intel Xeon).", "HSE06 single points in our DFT code, with a search for lower electronic states (96 atoms): 63 s on one H100."]}